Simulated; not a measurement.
{"formula": "PrB6", "space_group": "Pm-3m", "property": "a lanthanide's 4f levels, the gap with them, and whether a valence holds", "method": {"name": "r²SCAN+U on the 4f shell, starting from the crystal as relaxed in r²SCAN", "program": "our DFT code", "settings": {"U": 5, "valence": 3}, "run_in": "r²SCAN+U, with Pr³⁺ and U = 5 eV", "in_general": "The crystal is recalculated, unmoved, with U on the 4f electrons, their spins usually parallel, without spin–orbit coupling or multiplets. Gaps are mostly too narrow: at U = 5 eV, EuO gets 0.3 eV in its measured cell, against 0.9 measured (Steeneken, arXiv:1203.6771), and less if relaxed without U. Trivalent ions' 4f levels lie too low against anions' states (empty ones by 1.5–2.5 eV in four oxides), widening Ce³⁺'s gaps. Our DFT code or VASP gives the states and their weights on the 4f shell, and our own scripts steer the shell to its valence and read the levels from those weights.", "caveats": ["The U of 5 eV was chosen here among published values, partly by the measured gaps of the lanthanides' sesquioxides, which may have included this crystal.", "Our PAW files hold the 4f electrons of Pr in the core, as those of a trivalent ion, so its 4f moments and levels are left out unless a method treats that shell by name."]}, "notes": ["Which orbitals are filled was chosen by a search in PBEsol+U, which doesn't prove that no filling is lower."], "values": {"band_gap_with_the_4f_electrons_by_r²SCAN+U_in_eV": 0, "position_of_the_highest_filled_4f_level_by_r²SCAN+U_in_eV": -5.3, "position_of_the_lowest_empty_4f_level_by_r²SCAN+U_in_eV": 0.6, "whether_the_4f_shell_keeps_its_valence_in_r²SCAN+U": true}, "structure": {"cell": {"a": 4.141}, "sites": [["Pr", "1a", 0, 0, 0], ["B", "6f", 0.2001, 0.5, 0.5]], "relaxed_in": "r²SCAN", "starting_structure": "a measured one from the Crystallography Open Database"}, "notes_on_the_results": {"notes": ["4f levels: our DFT code calculated the crystal again in r²SCAN+U, with U − J = 5 eV on Pr's 4f electrons, which are in the valence, without spin–orbit coupling and without moving an atom. It started Pr as Pr³⁺, 4f², with all 4f spins parallel.", "The shell keeps that count. Its empty orbitals take 0.19 electrons more, by mixing with the neighbours' states.", "The highest filled 4f level is centred 5.3 eV below the Fermi level, and the lowest empty one 0.6 eV above the Fermi level.", "Band gap with the 4f electrons: none.", "The spin moment on Pr is 2.07 μB, and the net spin moment 2.23 μB per formula unit. By Hund's rules the free ion has an orbital moment too, which is left out here, and which opposes the spin, for J = 4 and gJ = 3.20 μB."]}, "run_times": {"this_calculation": ["Our DFT code, r²SCAN+U ground state, after a search of 4f occupations in PBEsol+U (7 atoms, 256 k-points, spin-polarised): 12 s on 16 vCPUs (Intel Xeon)."]}}